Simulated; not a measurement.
{"formula": "C11H15N5O3", "space_group": "P-1", "property": "relaxed structure and formation energy", "method": {"name": "r²SCAN+rVV10", "program": "dft", "known_error": "On molecular and organic crystals with hydrogen in our tests, none with a Hubbard U, it put 14 formation energies 0.1 eV per atom below their measured enthalpies, and made volumes 5% too small, on average. Its competing phases and elements may have used any of our builds. Put on one zero, their energies agreed within 0.13 meV per atom in nine of ten, but about one magnetic run in fifty ended in another state."}, "notes": ["The hull is built from a list of measured and predicted phases of these elements, in the same method. Most of those were relaxed by a learned potential and then loosely by DFT, which in a few left the potential's cell as it was.", "The formation energy leaves out zero-point energy, which matters with so much hydrogen, and in our tests those of compounds rich in N–H bonds lay 0.06 to 0.19 eV per atom below their measured enthalpies.", "The cohesive energy is relative to free atoms, and not to free molecules.", "An organic compound can lie far above the hull and still keep, since its bonds change only over high barriers.", "The groups are judged by their atoms' distances, and leave out bonds to metals.", "A label such as C1 counts that element's sites, in the structure's order.", "The formation energy is relative to graphite, H₂ molecules, O₂ molecules and N₂ molecules.", "Our list of phases has no other structure of this formula, so none was compared.", "In a crystal of molecules, the gap in r²SCAN+rVV10 was typically 35 to 45% narrower than by G₀W₀ in our tests."], "values": {"formation_energy_eV_per_atom": -0.307, "energy_above_hull_meV_per_atom": 133, "cohesive_energy_eV_per_atom": 4.79, "band_gap_eV": 3.15, "gap_is_direct": true, "least_direct_gap_eV": 3.15, "density_g_per_cm3": 1.48, "volume_Å3_per_atom": 8.76, "magnetic_order": "none", "covalent_groups_of_non_metals_per_formula_unit": {"C6H7N2O3": 1, "C5H8N3": 1}, "dimensions_of_bonding": 0, "is_polar": false, "nearest_neighbours_Å": {"H–N": 1.02, "C–H": 1.08, "C–O": 1.23, "C–N": 1.33}, "neighbours": {"C1 and C11": "3 H at 1.09 Å and 1 N at 1.46 Å", "C2 and C9": "2 N at 1.33 to 1.36 Å and 1 C at 1.39 to 1.40 Å", "C3 and C7": "1 O at 1.26 Å, 1 C at 1.40 Å and 1 N at 1.41 Å", "C4, C5, C8 and C10": "1 H at 1.08 Å and 2 C at 1.38 to 1.40 Å (C–C–C 118 to 123°)", "C6": "1 O at 1.23 Å and 2 N at 1.37 Å", "H1, H4, H5, H7, H8, H9, H10, H12, H13 and H14": "1 C at 1.08 to 1.09 Å", "H2, H3, H6, H11 and H15": "1 N at 1.02 to 1.03 Å, facing 1 O at 1.78 to 1.94 Å (N–H···O 144 to 170°)", "O1, O2 and O3": "1 C at 1.23 to 1.26 Å", "N1 and N5": "2 H at 1.02 Å (117 to 118° apart) and 1 C at 1.33 to 1.34 Å", "N2 and N4": "3 C at 1.37 to 1.46 Å", "N3": "1 H at 1.03 Å and 2 C at 1.36 Å (C–N–C 124°)"}, "lowest_mixture_of_other_formulas": [{"formula": "NH4CH2O2N", "space_group": "Ibam", "share_of_atoms": 0.485, "formation_energy_eV_per_atom": -0.731, "structure_is_from": "the Materials Project"}, {"formula": "C", "share_of_atoms": 0.279}, {"formula": "NH3", "space_group": "P2_13", "share_of_atoms": 0.235, "formation_energy_eV_per_atom": -0.365, "structure_is_from": "the Materials Project"}], "energy_above_that_mixture_meV_per_atom": 133}, "structure": {"cell": {"a": 6.886, "b": 9.47, "c": 9.612, "alpha": 91.03, "beta": 107.51, "gamma": 94.2}, "sites": [["C", "2i", 0.0978, 0.0468, 0.178], ["C", "2i", 0.1143, 0.4869, 0.8361], ["C", "2i", 0.1519, 0.1535, 0.4258], ["C", "2i", 0.165, 0.3913, 0.9472], ["C", "2i", 0.224, 0.1378, 0.5763], ["C", "2i", 0.2339, 0.9117, 0.3893], ["C", "2i", 0.3026, 0.0133, 0.6368], ["C", "2i", 0.2885, 0.4422, 0.084], ["C", "2i", 0.3198, 0.6754, 0.9981], ["C", "2i", 0.3677, 0.582, 0.1121], ["C", "2i", 0.3783, 0.7672, 0.5924], ["H", "2i", 0.0553, 1.0068, 0.8655], ["H", "2i", 0.0617, 0.465, 0.3638], ["H", "2i", 0.0943, 0.6401, 0.3155], ["H", "2i", 0.0929, 0.1578, 0.1516], ["H", "2i", 0.1021, 0.2823, 0.9247], ["H", "2i", 0.1312, 0.6945, 0.7868], ["H", "2i", 0.2026, 0.9961, 0.1319], ["H", "2i", 0.2119, 0.2237, 0.6481], ["H", "2i", 0.2487, 0.6899, 0.5826], ["H", "2i", 0.3226, 0.3701, 0.173], ["H", "2i", 0.366, 0.8693, 0.9162], ["H", "2i", 0.4666, 0.7852, 0.7065], ["H", "2i", 0.4628, 0.6216, 0.2188], ["H", "2i", 0.473, 0.7288, 0.5297], ["H", "2i", 0.4817, 0.858, 0.1031], ["O", "2i", 0.0745, 0.2613, 0.3651], ["O", "2i", 0.2276, 0.8097, 0.3059], ["O", "2i", 0.3675, 0.9929, 0.7712], ["N", "2i", 0.0055, 0.5466, 0.3009], ["N", "2i", 0.17, 0.0394, 0.3363], ["N", "2i", 0.1926, 0.6244, 0.8658], ["N", "2i", 0.3071, 0.9027, 0.5381], ["N", "2i", 0.3875, 0.8119, 0.0076]], "relaxed_in": "r²SCAN+rVV10", "before_relaxation": {"source": "a measured one from the Crystallography Open Database", "space_group": "P-1", "cell": {"a": 7.262, "b": 9.466, "c": 9.839, "alpha": 91.28, "beta": 109.46, "gamma": 94.01}, "sites": [["C", "2i", 0.0986, 0.0436, 0.1834], ["C", "2i", 0.1118, 0.4906, 0.8418], ["C", "2i", 0.1468, 0.1517, 0.426], ["C", "2i", 0.1692, 0.3977, 0.9521], ["C", "2i", 0.2156, 0.1389, 0.5738], ["C", "2i", 0.2361, 0.9126, 0.396], ["C", "2i", 0.2954, 0.018, 0.6372], ["C", "2i", 0.2966, 0.4501, 0.0844], ["C", "2i", 0.3182, 0.6801, 0.9973], ["C", "2i", 0.3725, 0.5885, 0.1094], ["C", "2i", 0.3836, 0.7747, 0.6012], ["H", "2i", 0.032, 0.996, 0.855], ["H", "2i", 0.064, 0.469, 0.347], ["H", "2i", 0.081, 0.628, 0.306], ["H", "2i", 0.114, 0.147, 0.158], ["H", "2i", 0.115, 0.298, 0.934], ["H", "2i", 0.133, 0.6892, 0.7982], ["H", "2i", 0.184, 0.99, 0.144], ["H", "2i", 0.203, 0.2155, 0.6326], ["H", "2i", 0.274, 0.703, 0.597], ["H", "2i", 0.336, 0.387, 0.164], ["H", "2i", 0.363, 0.869, 0.923], ["H", "2i", 0.46, 0.794, 0.7], ["H", "2i", 0.461, 0.626, 0.202], ["H", "2i", 0.465, 0.739, 0.55], ["H", "2i", 0.469, 0.854, 0.089], ["O", "2i", 0.069, 0.2568, 0.3618], ["O", "2i", 0.2358, 0.8101, 0.3172], ["O", "2i", 0.3575, 0.9989, 0.7698], ["N", "2i", 0.0127, 0.5438, 0.2917], ["N", "2i", 0.1672, 0.037, 0.3404], ["N", "2i", 0.1872, 0.6279, 0.8688], ["N", "2i", 0.3067, 0.9072, 0.5433], ["N", "2i", 0.383, 0.816, 0.0046]]}}, "measured": ["Measured at an unlisted temperature: a = 7.262 Å, b = 9.466 Å, c = 9.839 Å, α = 91.28°, β = 109.46° and γ = 94.01° (New Journal of Chemistry, 2001; COD 7051055). The relaxed volume is 6.3% smaller. In the measured cell, the relaxed fractional coordinates put every atom but H within 0.13 Å of its measured place, and every H within 0.25 Å. A measured place of H is often rough, above all where it was found with X-rays, which hardly see H and put it too near the atom that it is bonded to."], "notes_on_the_results": {"notes": ["DFT reaches this structure both by itself and after a learned potential has taken the relaxation's first steps. No distortion of lower symmetry was looked for, except any that an order of spins or orbitals brings, so the crystal may be unstable against one.", "Its volume ends 6% smaller than in the measured structure from which it began. The calculation leaves out thermal and zero-point expansion.", "The strongest bonds, judged by their lengths, form separate C₆H₇O₃N₂ and C₅H₈N₃ groups, and the shortest contact between those is H–O at 1.78 Å. Between atoms other than H it is O–N at 2.72 Å.", "No moments survive from a start with parallel spins.", "The band gap is direct, at the zone-boundary point k = (0.5, 0, 0). The valence bands are as high at the zone-boundary point k = (0.5, −0.5, 0), to within 0.01 eV. The conduction bands are as low at the zone-boundary point k = (0.5, 0, −0.5), to within 0.01 eV. Here k is in the reciprocal axes of the conventional cell."]}, "run_times": {"relaxation_and_ground_state": ["The learned potential PET-MAD, first guess at the structure, which DFT may not use (68 atoms): 28 s on 4 vCPUs (Intel Xeon).", "r²SCAN+rVV10 single point, 2 runs (68 atoms, 18 k-points, spin-polarised): 22 to 29 s each on 16 vCPUs (Intel Xeon).", "r²SCAN+rVV10 relaxation, 5 runs (68 atoms): from 20 s (24 k-points, 2 steps) to 46 s (80 k-points, 2 steps) on 16 vCPUs (Intel Xeon), summing to 2.6 min.", "r²SCAN+rVV10 single point with band energies, 3 runs (68 atoms, 24 k-points): from 21 s (bands at 15 k-points) to 67 s (bands at 77 k-points) on 16 vCPUs (Intel Xeon), summing to 2.3 min.", "Together these used 93 vCPU-minutes."]}}